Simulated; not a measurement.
{"formula": "MgIn4S7", "space_group": "P-3m1", "property": "electric field gradients and quadrupole couplings", "method": {"name": "r²SCAN+rVV10", "program": "dft", "known_error": "In our tests on 74 crystals, 83 quadrupole couplings of various elements lay typically 10% from the measured ones, and within 25% four times in five, though small ones can be far off."}, "notes": ["The gradients are for atoms at rest. Vzz is the tensor's principal value of largest size. A coupling is the size of eQVzz/h, for the isotope's tabulated quadrupole moment Q (Stone, IAEA, INDC(NDS)-0833, 2021). A site's number counts its element's sites in the structure's order.", "Spin–orbit coupling is left out, which can move the gradients at and beside In. In our tests it moved some heavy elements' by next to nothing, and Bi's in Bi₂Se₃ by over half.", "The remaining notes are on the crystal's structure and ground state.", "The gap in r²SCAN+rVV10 is typically 20 to 30% too narrow, by our tests."], "values": {"sites": {"Mg": {"Vzz_1e21_V_per_m2": 0.174, "asymmetry": 0.0, "isotope": "25Mg", "quadrupole_coupling_size_MHz": 0.839, "highest_NQR_line_MHz": 0.252}, "In1": {"Vzz_1e21_V_per_m2": 9.82, "asymmetry": 0.0, "Vzz_axis": "along c", "isotope": "115In", "quadrupole_coupling_size_MHz": 183, "highest_NQR_line_MHz": 30.5}, "In2": {"Vzz_1e21_V_per_m2": 9.01, "asymmetry": 0.0, "Vzz_axis": "along c", "isotope": "115In", "quadrupole_coupling_size_MHz": 168, "highest_NQR_line_MHz": 28.0}, "S1": {"Vzz_1e21_V_per_m2": -1.41, "asymmetry": 0.0, "isotope": "33S", "quadrupole_coupling_size_MHz": 2.37, "highest_NQR_line_MHz": 1.18}, "S2": {"Vzz_1e21_V_per_m2": -3.98, "asymmetry": 0.0, "isotope": "33S", "quadrupole_coupling_size_MHz": 6.68, "highest_NQR_line_MHz": 3.34}, "S3": {"Vzz_1e21_V_per_m2": -3.54, "asymmetry": 0.0, "isotope": "33S", "quadrupole_coupling_size_MHz": 5.95, "highest_NQR_line_MHz": 2.97}, "S4": {"Vzz_1e21_V_per_m2": -0.95, "asymmetry": 0.0, "isotope": "33S", "quadrupole_coupling_size_MHz": 1.6, "highest_NQR_line_MHz": 0.799}}}, "structure": {"cell": {"a": 3.783, "c": 20.984}, "sites": [["Mg", "1a", 0, 0, 0], ["In", "2d", "1/3", "2/3", 0.1555], ["In", "2d", "1/3", "2/3", 0.4152], ["S", "1b", 0, 0, 0.5], ["S", "2c", 0, 0, 0.214], ["S", "2d", "1/3", "2/3", 0.6435], ["S", "2d", "1/3", "2/3", 0.9305]], "relaxed_in": "r²SCAN+rVV10", "starting_structure": "a calculated one from the Alexandria database"}, "ground_state": {"method": "r²SCAN+rVV10", "program": "dft", "energy_above_hull_meV_per_atom": 48, "magnetic_order": "none"}, "notes_on_the_results": {"notes": ["By Löwdin's projections, In1's p orbital along the axis of Vzz holds 0.49 electrons, and the two across it 0.52 each on average; In2's p orbital along the axis of Vzz holds 0.48 electrons, and the two across it 0.52 each on average. These counts move charge from anions to cations, so they compare only between sites with like neighbours, and to about 0.03 electron. In our tests an imbalance of under 0.2 electron followed the gradient poorly."]}, "run_times": {"this_property": ["r²SCAN+rVV10 single point with electric field gradients (12 atoms, 200 k-points): 16 s on 4 vCPUs (AMD EPYC).", "r²SCAN+rVV10 single point (12 atoms, 200 k-points): 21 s on 4 vCPUs (AMD EPYC).", "Together these used 2.5 vCPU-minutes."]}}